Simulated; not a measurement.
{"formula": "Zr4Nb2C3As3", "space_group": "C2/c", "property": "Bader charges", "method": {"name": "r²SCAN, with Bader's analysis of the density", "program": "our DFT code", "known_error": "In our tests on over 100 crystals, our DFT code's and VASP's mean charges of an element differed by 0.01 e in the median, and by about 0.3 e at most, in perchlorates, where our DFT code's match a calculation with all the electrons."}, "notes": ["A Bader charge is not an oxidation state: in a salt it's usually smaller, and in an alloy it also counts how the atoms share the space.", "Our own script averages the atoms' charges, and gives any maximum of the density on a bond between two like atoms of a non-metal or metalloid to those atoms.", "Electrons between the atoms, as in an electride, count as an atom's unless the density has a maximum there."], "structure": {"cell": {"a": 10.272, "b": 5.937, "c": 12.807, "beta": 105.49}, "sites": [["Zr", "8f", 0.1173, 0.0809, 0.1015], ["Zr", "8f", 0.2149, 0.0845, 0.3985], ["Nb", "8f", 0.0536, 0.4157, 0.9078], ["C", "4c", 0.25, 0.25, 0], ["C", "8f", 0.082, 0.2541, 0.5], ["As", "4e", 0, 0.9024, 0.25], ["As", "8f", 0.1596, 0.4238, 0.2496]], "relaxed_in": "r²SCAN", "starting_structure": "a calculated one from the Open Quantum Materials Database"}, "values": {"mean_charges_e": {"Zr": 1.79, "Nb": 1.5, "C": -2.05, "As": -1.34}, "mean_basin_volumes_Å3": {"Zr": 12.7, "Nb": 13.3, "C": 14.3, "As": 22.7}}, "ground_state": {"method": "r²SCAN", "program": "our DFT code", "energy_above_hull_meV_per_atom": 33, "magnetic_order": "none"}, "run_times": {"this_property": ["Our DFT code, r²SCAN single point with Bader charges (24 atoms, 300 k-points): 91 s on 16 vCPUs (Intel Xeon)."]}}